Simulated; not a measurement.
{"formula": "YAl2", "space_group": "Fd-3m", "property": "relaxed structure and ground state", "method": {"name": "LAK", "program": "VASP 6.6.1", "in_general": "The crystal is relaxed with density functional theory in VASP, a plane-wave PAW code, using LAK, a meta-GGA functional, with spin. DFT starts from a learned potential's guess (PET-MAD or PET-OMat) where that lies near the starting structure, and from the starting structure too where the guess goes far. A few collinear magnetic orders are tried wherever a moment survives, and the relaxation keeps the starting symmetry unless such an order lowers it. All this is at 0 K, for perfectly ordered crystals, without zero-point energy, spin–orbit coupling, a Hubbard U or long-range dispersion forces. VASP gives the energies, forces and stresses, and our own optimiser moves the atoms and the cell, with the stress corrected for the finite cutoff."}, "values": {"volume_Å3_per_atom": 20.48, "density_g_per_cm3": 3.86, "formation_energy_eV_per_atom": -0.572, "band_gap_eV": 0.0, "magnetic_order": "none"}, "structure": {"origin_choice": 2, "cell": {"a": 7.892}, "sites": [["Y", "8a", 0.125, 0.125, 0.125], ["Al", "16d", 0.5, 0.5, 0.5]], "relaxed_in": "LAK", "starting_structure": "a calculated one from the Materials Project", "before_relaxation": {"space_group": "Fd-3m", "origin_choice": 2, "cell": {"a": 7.849}, "sites": [["Y", "8a", 0.125, 0.125, 0.125], ["Al", "16d", 0.5, 0.5, 0.5]]}}, "notes_on_the_results": {"notes": ["Relaxed YAl₂: space group Fd-3m, 6 atoms in the primitive cell, 20.48 Å³ per atom, 3.86 g/cm³", "Neighbours: Y has 12 Al at 3.27 Å and 4 Y at 3.42 Å. Al has 6 Al at 2.79 Å and 6 Y at 3.27 Å [icosahedron].", "Formation energy: −0.572 eV per atom, from hcp Y (space group P6_3/mmc, ferromagnetic in LAK, unlike the real metal) and fcc Al (space group Fm-3m).", "Magnetism: no moments. No lower state came from starting with parallel spins.", "Band gap (LAK): none, so it is a metal. The density of states at the Fermi level, averaged over about 0.1 eV, is 0.51 per eV per atom."]}, "run_times": {"this_calculation": ["VASP, LAK single point, 4 runs (6 atoms): from 43 s (6×6×6 k-mesh, light settings) to 95 s (6×6×6 k-mesh, spin-polarised, light settings) on 4 vCPUs (Intel Xeon), summing to 4.6 min.", "The learned potential PET-OMat, finite-difference Hessian to precondition DFT's relaxation (6 atoms): 10 s on 4 vCPUs (AMD EPYC).", "VASP, LAK relaxation (6 atoms, 6×6×6 k-mesh, 3 steps): 3.7 min on 4 vCPUs (Intel Xeon).", "VASP, LAK single point with band energies (6 atoms, 7×7×7 k-mesh, bands at 45 k-points): 2.0 min on 4 vCPUs (Intel Xeon).", "Together these used 42 vCPU-minutes."]}}